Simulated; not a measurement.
{"formula": "Cd3P2", "space_group": "P4_2/nmc", "property": "relaxed structure and ground state", "method": {"name": "PBEsol", "program": "dft", "in_general": "The crystal is relaxed with density functional theory in a plane-wave PAW code, using PBEsol, a GGA functional, with spin. DFT starts from a learned potential's guess (PET-MAD or PET-OMat) where that lies near the starting structure, and from the starting structure too where the guess goes far. A few collinear magnetic orders are tried wherever a moment survives, and the relaxation keeps the starting symmetry unless such an order lowers it. All this is at 0 K, for perfectly ordered crystals, without zero-point energy, spin–orbit coupling, a Hubbard U or long-range dispersion forces.", "caveats": ["This is the tetragonal Cd₃P₂, of the Zn₃P₂ type. It has also been described as cubic."]}, "structure": {"origin_choice": 2, "cell": {"a": 8.701, "c": 12.221}, "sites": [["Cd", "8g", 0.25, 0.0363, 0.1315], ["Cd", "8g", 0.25, 0.506, 0.3975], ["Cd", "8g", 0.25, 0.5337, 0.8528], ["P", "4c", 0.75, 0.25, 0.0061], ["P", "4d", 0.25, 0.25, 0.491], ["P", "8f", 0.0067, 0.9933, 0.25]], "relaxed_in": "PBEsol", "starting_structure": "a calculated one from the Materials Project", "before_relaxation": {"space_group": "P4_2/nmc", "origin_choice": 2, "cell": {"a": 8.803, "c": 12.35}, "sites": [["Cd", "8g", 0.25, 0.0389, 0.1323], ["Cd", "8g", 0.25, 0.5069, 0.4002], ["Cd", "8g", 0.25, 0.5353, 0.8505], ["P", "4c", 0.75, 0.25, 0.0078], ["P", "4d", 0.25, 0.25, 0.4909], ["P", "8f", 0.0075, 0.9925, 0.25]]}}, "values": {"volume_Å3_per_atom": 23.13, "density_g_per_cm3": 5.73, "formation_energy_eV_per_atom": -0.04, "band_gap_eV": 0.0, "magnetic_order": "none"}, "notes_on_the_results": {"notes": ["Relaxed Cd₃P₂: space group P4_2/nmc, 40 atoms in the primitive cell, 23.13 Å³ per atom, 5.73 g/cm³", "Neighbours: Cd1 has 4 P (1 at 2.53, 2 at 2.59 and 1 at 3.01 Å) and 3 Cd (1 at 3.27 and 2 at 3.29 Å) [CdP₄ tetrahedron, uneven bonds, angles 101 to 119°]. Cd2 has 4 P (2 at 2.50 and 2 at 2.78 Å) and 5 Cd (1 at 3.27, 2 at 3.29 and 2 at 3.37 Å) [CdP₄ tetrahedron, uneven bonds, angles 99 to 121°]. Cd3 has 4 P (1 at 2.55, 2 at 2.59 and 1 at 2.99 Å) [CdP₄ tetrahedron, uneven bonds, angles 99 to 119°]. P1 has 6 Cd (2 at 2.50, 2 at 2.55 and 2 at 3.01 Å). P2 has 6 Cd (2 at 2.50, 2 at 2.53 and 2 at 2.99 Å). P3 has 6 Cd (4 at 2.59 and 2 at 2.78 Å).", "Formation energy: −0.040 eV per atom, from hcp Cd (space group P6_3/mmc) and black P (space group Cmce; measured enthalpies usually start from red P or else from white P, which lies higher).", "Magnetism: no moments. No lower state came from starting with parallel spins.", "Band gap (PBEsol): none, or under 0.05 eV, as the valence and conduction bands touch or nearly do. They are at most 0.01 eV apart, and the search goes no further. The density of states at the Fermi level, averaged over about 0.1 eV, is under 0.02 per eV per atom."]}, "run_times": {"this_calculation": ["The learned potential PET-MAD, first guess at the structure, which DFT may not use (40 atoms): 13 s on 4 vCPUs (AMD EPYC).", "PBEsol single point, 2 runs (40 atoms): 16 s (36 k-points, light settings) and 34 s (18 k-points, spin-polarised) on 4 vCPUs (AMD EPYC).", "PBEsol single point, 3 runs (40 atoms): from 15 s (96 k-points) to 28 s (36 k-points, spin-polarised, light settings) on 16 vCPUs, summing to 70 s.", "PBEsol relaxation (40 atoms, 36 k-points, 5 steps): 16 s on 16 vCPUs (AMD EPYC).", "PBEsol single point with band energies, 2 runs (40 atoms, 64 k-points): 17 s (bands at 3 k-points) and 31 s (bands at 39 k-points) on 16 vCPUs (AMD EPYC).", "Together these used 40 vCPU-minutes."]}}